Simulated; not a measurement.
{"formula": "LaCuSn3", "space_group": "Cmmm", "property": "optical response and colour of a metal", "method": {"name": "r²SCAN", "program": "dft", "known_error": "In our tests on 21 metals, its reflectance near 633 nm missed the measured one by 4 percentage points in the median, but by 19 to 28 in copper, TiN and AuAl₂, and in an earlier test by 38 in VN."}, "notes": ["The spectrum is that of independent particles, without local fields or spin–orbit coupling. The free electrons' damping isn't calculated, but taken as 0.1 eV. The transitions between bands are smeared by 0.1 eV, and their lifetimes, which would smooth peaks and dips, are left out.", "A reflectance is a flat surface's at normal incidence, and the colour is that of its mirror reflection in daylight. They and ε are means over polarisations. The film is free-standing and has that mean ε, and the sunlight is AM1.5G. The sphere is far smaller than the wavelength, and a value for a range is a mean over photon energy.", "r²SCAN puts the filled d bands of Cu too high, so any transitions from them begin too low, in a true metal by some tenths of an eV. r²SCAN misplaces the f levels of La, so the transitions from or to them are unreliable.", "The lowest plasmon is taken as the first energy at which ε₁ rises through zero with an ε₂ under 2, or under 5 if that zero is sharp. The strongest peak of energy loss can lie far higher. Over 8 eV ε₁ often grazes zero, so the plasmon can be many eV wide, and another zero could have counted. Its energy hasn't been tested against measurement.", "The remaining notes are on the crystal's structure and ground state.", "r²SCAN puts grey tin, the reference for Sn, about 0.1 eV per atom too far below white tin, the metal (against the real difference in Mehl et al., arXiv:2010.07168). So a metal's formation energy can be about 0.1 eV too high for each Sn atom, as our fit to measured intermetallics also finds, with a wide scatter. That changes its energy above the hull only where elemental Sn is a competing phase."], "structure": {"cell": {"a": 4.622, "b": 23.797, "c": 4.614}, "sites": [["La", "4i", 0, 0.1675, 0], ["Cu", "4j", 0, 0.3891, 0.5], ["Sn", "4i", 0, 0.4406, 0], ["Sn", "4j", 0, 0.0596, 0.5], ["Sn", "4j", 0, 0.2839, 0.5]], "relaxed_in": "r²SCAN", "starting_structure": "a calculated one from the Alexandria database"}, "values": {"unscreened_plasma_energy_of_free_electrons_eV": 3.2, "least_unscreened_plasma_energy_over_polarisations_eV": 2.05, "polarisation_of_plasmon_and_onset": "along a", "lowest_plasmon_eV": 12.86, "interband_onset_eV": null, "reflectance_percent": {"450 nm": 54, "550 nm": 56, "633 nm": 57, "650 nm": 58}, "permittivity_at_633_nm": {"ε1": -0.02, "ε2": 20}, "interband_ε2": {"0.5 eV": 93, "0.75 eV": 46, "1 eV": 33, "1.25 eV": 28, "1.5 eV": 25, "2 eV": 20, "3 eV": 15, "5 eV": 7.7}, "plasmonic_quality_−ε1/ε2_at_633_nm": 0.0, "colour_CIELAB": {"L*": 80, "a*": -1, "b*": 3, "C*": 3}, "sunlight_absorbed_by_an_opaque_piece_percent": 38, "daylight_through_a_10_nm_film_percent": 22, "width_of_hyperbolic_range_eV": 0.0, "absorption_of_a_small_sphere_in_water_um2_per_um3": {"400 to 700 nm": 16, "700 to 1350 nm": 4.5}, "mean_interband_ε2_from_800_to_2500_nm": 40}, "ground_state": {"method": "r²SCAN", "program": "dft", "energy_above_hull_meV_per_atom": 14, "magnetic_order": "none"}, "notes_on_the_results": {"notes": ["The free electrons' plasma energy is 3.20 eV (3.7 along a, 2.1 along b and 3.6 along c). The plasmon is given for light polarised along a, where the crystal conducts best. With the transitions between bands, the lowest plasmon lies at 12.86 eV, where that polarisation's ε₁ rises through zero and ε₂, with the free electrons' part, is 0.37.", "For light polarised along a, the ε₂ of the transitions between bands is already over 1 at 0.3 eV, the lowest energy that is looked at, so no onset is given. A clear window, in which it stays under 1 just above the plasmon, is looked for only where the plasmon lies under 5 eV.", "At 633 nm, by axis, ε is −4.8 + 19i along a, 12 + 26i along b and −6.9 + 14i along c. Depending on the polarisation, it reflects 58% along a, 53% along b and 60% along c, a contrast of 7 points.", "The absorption of a small sphere of it in water has no strong, clear peak between 0.5 and 5 eV, but rises to 68 μm² per μm³ by 5 eV. The sphere's plasmon needs ε₁ near −3.5 and a small ε₂.", "From 0.45 eV to 2.59 eV, ε₁ is negative for one polarisation and positive for another, and that is the widest of several such stretches. But to count as hyperbolic it has to be larger in size than ε₂ in both, and no such range is 0.05 eV wide. Within that stretch it comes nearest at 1.21 eV, where ε is −17 + 29i along a, 13 + 23i along b and −13 + 32i along c."]}, "run_times": {"this_property": ["r²SCAN single point with independent-particle optics (10 atoms, 240 k-points, 168 bands, k·p interpolation between the k-points): 3.1 min on 4 vCPUs (AMD EPYC)."]}}